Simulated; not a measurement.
{"formula": "Zr5Ge3", "space_group": "P6_3/mcm", "property": "plasma frequency and Fermi velocity", "method": {"name": "r²SCAN", "program": "The DFT code and BoltzTraP2 26.3.1", "known_error": "In our tests on 28 metals, its plasma frequencies missed the measured ones by 13% in the median and were mostly too high, most of all in the magnets Fe and FeSn, at 1.7 and 2.6 times the measured."}, "notes": ["BoltzTraP2 interpolated the bands from 171 irreducible k-points. The sums over the Fermi surface are at 300 K, without spin–orbit coupling. The plasma frequency is Drude's, unscreened. All electrons are taken to have one mean free path λ, which isn't calculated. Correlations that make electrons heavier are left out."], "structure": {"cell": {"a": 8.085, "c": 5.613}, "sites": [["Zr", "4d", "1/3", "2/3", 0], ["Zr", "6g", 0.2541, 0, 0.25], ["Ge", "6g", 0.6126, 0, 0.25]], "relaxed_in": "r²SCAN", "starting_structure": "a calculated one from the Materials Project"}, "values": {"plasma_frequency_eV": 2.79, "rms_fermi_velocity_1e5_m_per_s": 3.77, "resistivity_times_mean_free_path_1e-16_ohm_m2": 25.3, "lowest_plasma_frequency_eV": 2.43, "highest_plasma_frequency_eV": 3.39, "resistivity_times_mean_free_path_along_best_axis_1e-16_ohm_m2": 18.2, "resistivity_times_mean_free_path_along_worst_axis_1e-16_ohm_m2": 31.5}, "ground_state": {"method": "r²SCAN", "program": "dft", "energy_above_hull_meV_per_atom": 0, "magnetic_order": "none"}, "notes_on_the_results": {"notes": ["The plasma frequency is 2.43 eV in the ab plane and 3.39 along c, with a root mean square of 2.79.", "The resistivity times λ is 31.5 × 10⁻¹⁶ Ω m² in the ab plane and 18.2 along c, with a harmonic mean of 25.3."]}, "run_times": {"this_property": ["r²SCAN single point with band energies, 5 runs (16 atoms, 175 k-points): from 10 s (bands at 35 k-points) to 45 s (bands at 320 k-points) on 16 vCPUs, summing to 2.5 min.", "BoltzTraP2, band interpolation and Boltzmann transport, 3 runs (16 atoms): from 3 s (7 bands, 35 irreducible k-points) to 4 s (8 bands, 171 irreducible k-points) on 4 vCPUs (AMD EPYC), summing to 10 s.", "Together these used 41 vCPU-minutes."]}}